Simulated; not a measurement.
{"formula": "Sc4Co3Au", "space_group": "P4/mmm", "property": "orbital make-up of the electronic states", "method": {"name": "r²SCAN, with Löwdin's projections of the states", "program": "our DFT code", "known_error": "In our tests on 61 crystals, our DFT code and VASP agreed within 0.05 eV on a centre and 1 point on a share nine times in ten, but another choice of orbitals often changes a share by 10 to 60% of itself, and typically moves a centre by 0.1 eV, or by 0.3 for an early metal's d and 0.7 for a metal's p."}, "notes": ["Our DFT code projects the states on free atoms' orbitals, made orthogonal by Löwdin's method, and our own script averages over energy, so counts and shares are approximate.", "A shell's centre is the mean energy of the middle 80% of its filled states, over all its element's atoms, and its marks are the means around their 10% and 90% points. Its count includes its share of the bonds, so a formally empty shell has one too.", "Energies are from the Fermi level, and states are counted down to −12 eV, or −17 for Sc 3d. A shell may have gaps between its marks, so its centre is a mean and needn't be a level. Weight in a distant band can pull a mark far out, and the centre too.", "Densities of states are of both spins, and are converged to about 5%, except beside narrow peaks and in dips. Those at the Fermi level are averaged over about 0.1 eV, so beside a steep edge they take in its tail.", "The rest of the states lies in shells that aren't named, such as most elements' outer s, or in no orbital, as between the atoms. Most metals' empty p shells aren't projected on, so their neighbours' counts and shares take in part of that weight.", "The d shell of Sc is wide enough to take in part of the neighbours' states, so its weight in the filled states and at the Fermi level can be too high.", "These states are calculated without spin–orbit coupling, which would split Au 5d.", "The remaining notes are on the crystal's structure and ground state.", "r²SCAN puts the magnetic metals Cr, Fe and Co too low in energy beside many of their compounds, so one that has been made can seem unstable, most of all where that element is among its competing phases.", "r²SCAN can give a metal moments that are too large, or that the real one lacks, and can choose the wrong order."], "values": {"filled_shells": {"Sc 3d": {"electrons_per_atom": 2.0, "centre_eV": -1.88, "lower_mark_eV": -4.5, "upper_mark_eV": -0.5}, "Co 3d": {"electrons_per_atom": 7.8, "centre_eV": -1.99, "lower_mark_eV": -3.1, "upper_mark_eV": -1.0}, "Au 5d": {"electrons_per_atom": 9.5, "centre_eV": -5.59, "lower_mark_eV": -5.8, "upper_mark_eV": -4.9}}, "states_at_the_fermi_level_per_eV_per_atom": 0.4, "mean_states_per_eV_per_atom_in_ranges_from_the_fermi_level": {"−1.5 to 0 eV": 1.05, "−0.3 to 0 eV": 0.35, "0 to 0.3 eV": 0.47, "0 to 1.5 eV": 0.67}, "shares_at_the_fermi_level_percent": {"Sc 3d": 49, "Co 3d": 14, "Au 5d": 2, "the rest": 35}, "states_at_the_fermi_level_per_eV_per_atom_of_its_element": {"Sc 3d": 0.39, "Co 3d": 0.15, "Au 5d": 0.074}}, "structure": {"cell": {"a": 4.542, "c": 6.479}, "sites": [["Sc", "4i", 0, 0.5, 0.2369], ["Co", "1a", 0, 0, 0], ["Co", "1b", 0, 0, 0.5], ["Co", "1c", 0.5, 0.5, 0], ["Au", "1d", 0.5, 0.5, 0.5]], "relaxed_in": "r²SCAN", "starting_structure": "a calculated one from the Alexandria database"}, "ground_state": {"method": "r²SCAN", "program": "our DFT code", "energy_above_hull_meV_per_atom": 6, "magnetic_order": "ferromagnetic"}, "notes_on_the_results": {"notes": ["Within 1.5 eV of the Fermi level the density of states, per eV and atom and averaged over about 0.1 eV, is highest (1.79) at −1.45 eV. Within 1.5 eV of the Fermi level it is lowest (0.35) at −0.15 eV."]}, "run_times": {"this_property": ["Our DFT code, r²SCAN single point with density of states (8 atoms, 384 k-points, 2,250-point k-mesh for the density of states, spin-polarised): 39 s on 16 vCPUs (AMD EPYC)."]}}